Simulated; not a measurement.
{"film": "amorphous InGaZnO₄", "defect": "one added F", "series": "Added F atoms in amorphous InGaZnO₄, from site to site", "method": "Plane-wave PAW DFT in our DFT code, at the one k-point (¼, ¼, ¼) and at the film's own fixed lattice. r²SCAN found the structures, with the middle of a smooth cutoff at 330 eV in the searches and then at 540 eV. HSE06, DD-PBE0 and HISS are single points at those structures, at 510 eV. DD-PBE0 has 1/ε∞ = 0.276 of exact exchange, by the film's calculated ε∞, and HISS is a double range-separated hybrid. An even number of electrons was relaxed without spin, and then tested for a lower magnetic state in r²SCAN, but not in the hybrids. \"HSE06, relaxed\" is no single point, but has each structure converged again in HSE06. At each charge DFT relaxed starting structures about the site. Where a first round of those gave a form of the wanted sort, with an even number of electrons, a learned potential proposed more. The lowest form of that sort was taken, which needn't be the lowest in the cell. Where hops were searched, it then settled, step by step, into any lower minimum that it reaches with its charge kept, either over less than 0.2 eV or, if that minimum is no hop away, by a way no higher than its lowest hop. The film wasn't annealed about it. Only the ion F⁻ was searched, between the film's atoms or in the place of an O that it pushes out. The first starts lay within about 3.5 Å of the chosen O, and were followed wherever they relaxed to. A formation energy has the Fermi level at the same method's conduction edge, counts F from ½F₂ at rest, and has Kumagai and Oba's correction for a charge's images. The edges are from a 2×2×2 mesh through Γ. Electrons that spread over more than a quarter of the atoms are the band's, and give no value. Atoms' charges and spins, lengths and harmonic wavenumbers are r²SCAN's, the last with all but the defect's own atoms held. A free energy adds the ideal gases, those atoms' modes and an O₂'s spin states, less the chosen O's three modes for each O of the film that those atoms include or replace, and no other change in the film's vibrations or edges. To see whether the glass itself had relaxed, each of r²SCAN's forms was undone and relaxed, which can miss a gain. A form one hop away wasn't, and may include one. It's the end of a hop that was recorded, and others may end lower. In, Ga and Zn count as bonded to O, F or N within 2.65, 2.35 and 2.5 Å, and to Cl within 0.35 more. Two anions are bonded within 2.1 Å, or 2.3 with Cl. A metal's count of O leaves out an added O₂. Its bond to O is broken or made if it passes that length by 0.15 Å on both sides. Coordinates are in Å from the middle of the defect's anions, or from the O that has most of a lone hole, as are a form's distances to the chosen site and to other forms. The film's change leaves out any atom that is added or taken out, with its bonds.", "film's_making": "The film is modelled by 8 cubic, periodic and stoichiometric cells of 168 atoms, with no surface and no hydrogen of their own. A learned potential cooled each from a melt, at 10 K/ps from 1,900 to 700 K, at no pressure. r²SCAN relaxed the cells to zero pressure, though a cube keeps a shear stress of about 1 GPa, and aged them: it put a vacancy (neutral, and +2) or a proton at each O, or a hydride beside each metal atom, relaxed, undid that and relaxed again, and kept any form that was over 0.04 eV lower with no O–O or metal–metal bond. A wider search can still find lower ones. A sputtered or ALD film isn't made so, and its structure may differ.", "known_errors": "At 30 sites of ten such defects in three compositions, r²SCAN's search was repeated with up to twice the starts and other random shakes. Of their 55 forms, 51 kept their energy within 0.05 eV. The other four differed by 0.3 to 0.5 eV (20 to 35% of r²SCAN's mean gap), two each way, so a search can miss a lower form. In cells four times as large, relaxed again in r²SCAN at the lower cutoff and with no new search, 55 formation energies moved by 0.13 eV, and 39 levels by 0.12 (root mean squares; both about 9% of that gap). Those of charged added O, of two holes and of two trapped electrons moved by up to 0.5. At the same structures, 16 r²SCAN levels differed in VASP by 0.04 eV, and 47 formation energies by 0.08 (root mean squares; 3 and 6% of that gap).", "lab_check": "No energy or level of this defect in an amorphous film was compared with a measurement, so those and their trends with composition are unchecked. In crystals, the enthalpies of making ZnF₂ and GaF₃ from their metals' oxides and F₂, with O₂ given off, were compared with measured ones, at 298 K and with r²SCAN's harmonic modes. HSE06's were 2.5% off (0.05 eV for each F; a root mean square), within our bar of 0.2 eV, r²SCAN's and DD-PBE0's 3%, and HISS's 6%. HSE06's gap of amorphous InGaZnO₄ is 21% under measured ones, and DD-PBE0's and HISS's are 8 to 9% over.", "cell": {"atoms": "In24 Ga24 Zn24 O96", "side_Å": 12.93, "film's_density_g/cm³": 5.84}, "site": "cell 2, site 148, an O that was chosen at random, apart from its cell's others", "cell's_gap_eV": {"r²SCAN": 1.43, "HSE06": 2.58, "DD-PBE0": 3.53, "HISS": 3.49, "HSE06, relaxed": 2.64}, "calculated_static_permittivity_in_the_correction": 13.1, "charges": [{"charge": "−1", "starting_structures": "54", "it_is": "a fluoride ion", "its_anions": [{"atom": "F", "its_metals_(and_how_many_O_each_has)": "Ga at 1.91 Å (5 O), Zn at 2.09 Å (3 O)", "Bader_charge_e": -0.8}], "from_the_chosen_site_Å": 5.14, "film's_change": {"furthest_move": "Zn by 0.47 Å", "bonds_broken": "1 Zn–O", "bonds_made": "1 Zn–O"}, "atoms_within_3.5_Å_xyz": "F 0.00 0.00 0.00; Ga -0.18 -0.79 -1.73; Zn -1.05 -0.46 1.75; Zn 0.86 2.18 1.30; O 0.10 0.83 2.55; O 0.41 -2.48 -1.00; O -2.38 1.28 -0.13; O -0.95 0.99 -2.39; O -1.98 -1.53 -1.19; Ga -1.16 2.32 -1.10; O 0.43 2.79 -0.41; O 2.01 -1.39 1.53; O 1.42 0.02 -2.52; O -1.25 -2.38 1.50; Ga -3.16 -0.16 -0.94; In 0.91 -3.09 1.17", "its_own_atoms'_wavenumbers_cm⁻¹": [426, 253, 225], "formation_energy_eV": {"r²SCAN": -3.25, "HSE06": -3.26, "DD-PBE0": -3.72, "HISS": -3.92, "HSE06, relaxed": -3.28}, "of_which_the_images'_correction_in_r²SCAN_eV": 0.1, "to_add_for_a_free_energy_eV": {"against": "1 bar of F₂", "100 °C": 0.33, "250 °C": 0.46}}], "note_on_the_runs": "A run of rough relaxations has up to four, with the time of all and the steps of the longest.", "run_times": ["rough r²SCAN relaxations of a search, in our DFT code, 17 runs (168 to 169 atoms): 65 to 1,041 s each on 4 vCPUs (AMD EPYC, Intel Xeon).", "relaxations with a learned potential, and not DFT (169 atoms): 11 s on one shared H100.", "r²SCAN relaxation and single point, in our DFT code, 2 runs (168 to 169 atoms): 148 to 155 s each on 8 vCPUs (AMD EPYC).", "single points in HSE06, DD-PBE0, HISS, with the search for lower states, in our DFT code, 2 runs (168 to 169 atoms): 45 to 59 s each on one H100.", "HSE06 relaxation and single point, in our DFT code (169 atoms): 26 s on one H100.", "r²SCAN force constants by finite differences, in our DFT code, 2 runs (168 to 169 atoms): 171 to 234 s each on 8 vCPUs (AMD EPYC).", "the molecule F₂ in each method, with its modes, in our DFT code (2 atoms): 120 s on 8 vCPUs (AMD EPYC).", "HSE06 relaxation and single point, in our DFT code (168 atoms): 28 s on one H200.", "single points in r²SCAN, HSE06, DD-PBE0, HISS, with the search for lower states, in our DFT code (168 atoms): 114 s on one H200.", "single points in HSE06, with the search for lower states, in our DFT code (168 atoms): 34 s on one H200."]}